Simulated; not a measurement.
{"formula": "Hf3Cu4Si2", "space_group": "P-62m", "property": "plasma frequency and Fermi velocity", "method": {"name": "r²SCAN", "program": "The DFT code and BoltzTraP2 26.3.1", "known_error": "In our tests on 28 metals, its plasma frequencies missed the measured ones by 13% in the median and were mostly too high, most of all in the magnets Fe and FeSn, at 1.7 and 2.6 times the measured."}, "notes": ["BoltzTraP2 interpolated the bands from 816 irreducible k-points. The sums over the Fermi surface are at 300 K, without spin–orbit coupling. The plasma frequency is Drude's, unscreened. All electrons are taken to have one mean free path λ, which isn't calculated. Correlations that make electrons heavier are left out."], "structure": {"cell": {"a": 6.264, "c": 3.958}, "sites": [["Hf", "3f", 0.4129, 0, 0], ["Cu", "1a", 0, 0, 0], ["Cu", "3g", 0.7533, 0, 0.5], ["Si", "2d", "1/3", "2/3", 0.5]], "relaxed_in": "r²SCAN", "starting_structure": "a calculated one from the Materials Project"}, "values": {"plasma_frequency_eV": 2.47, "rms_fermi_velocity_1e5_m_per_s": 3.14, "resistivity_times_mean_free_path_1e-16_ohm_m2": 27.2, "lowest_plasma_frequency_eV": 2.45, "highest_plasma_frequency_eV": 2.51, "resistivity_times_mean_free_path_along_best_axis_1e-16_ohm_m2": 26.6, "resistivity_times_mean_free_path_along_worst_axis_1e-16_ohm_m2": 27.6}, "ground_state": {"method": "r²SCAN", "program": "dft", "energy_above_hull_meV_per_atom": 0, "magnetic_order": "none"}, "notes_on_the_results": {"notes": ["The plasma frequency is 2.45 eV in the ab plane and 2.51 along c, with a root mean square of 2.47.", "The resistivity times λ is 27.6 × 10⁻¹⁶ Ω m² in the ab plane and 26.6 along c, with a harmonic mean of 27.2."]}, "run_times": {"this_property": ["r²SCAN single point with band energies, 2 runs (9 atoms, 490 k-points): 32 s (bands at 70 k-points) and 36 s (bands at 144 k-points) on 4 vCPUs (AMD EPYC).", "r²SCAN single point with band energies, 5 runs (9 atoms, 490 k-points): from 21 s (bands at 320 k-points) to 35 s (bands at 816 k-points) on 16 vCPUs (AMD EPYC), summing to 2.1 min.", "BoltzTraP2, band interpolation and Boltzmann transport, 4 runs (9 atoms, 5 bands): from 3 s (70 irreducible k-points) to 9 s (816 irreducible k-points) on 4 vCPUs (AMD EPYC), summing to 20 s.", "Together these used 40 vCPU-minutes."]}}